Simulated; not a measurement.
{"formula": "Sr2IrAl2", "space_group": "R-3m", "property": "Bader charges", "method": {"name": "r²SCAN, with Bader's analysis of the density", "program": "our DFT code", "known_error": "In our tests on over 100 crystals, our DFT code's and VASP's mean charges of an element differed by 0.01 e in the median, and by about 0.3 e at most, in perchlorates, where our DFT code's match a calculation with all the electrons."}, "notes": ["A Bader charge is not an oxidation state: in a salt it's usually smaller, and in an alloy it also counts how the atoms share the space.", "Our own script averages the atoms' charges, and gives any maximum of the density on a bond between two like atoms of a non-metal or metalloid to those atoms.", "The values leave out spin–orbit coupling."], "caution": "Some of these results are doubtful; see the notes after them.", "values": {"mean_charges_e": null}, "structure": {"cell": {"a": 4.279, "c": 28.895}, "sites": [["Sr", "6c", 0, 0, 0.4284], ["Ir", "3a", 0, 0, 0], ["Al", "6c", 0, 0, 0.3147]], "relaxed_in": "r²SCAN", "starting_structure": "a calculated one from the Alexandria database"}, "ground_state": {"method": "r²SCAN", "program": "our DFT code", "energy_above_hull_meV_per_atom": 58, "magnetic_order": "ferromagnetic", "kind_of_order_is_decided_in_this_method": false}, "notes_on_the_results": {"notes": ["A run for this analysis departs from the ground state's: a moment differs by 0.50 μB. So one of the two isn't converged, or they are in different states. For that reason its figures, which follow, don't count as the crystal's values.", "Bader charges, in e, as each element's mean: Sr +0.91, Ir −4.40 and Al +1.28.", "The atoms' regions have mean volumes, in Å³, of: Sr 38.2, Ir 45.3 and Al 15.5.", "The remaining notes are on the crystal's structure and ground state.", "The magnetic order is undecided, since no order with opposed spins was tried. DFT often gives a metal weak moments that the real one lacks, so this one's may not be real."]}, "run_times": {"this_property": ["Our DFT code, r²SCAN single point with Bader charges, 2 runs (5 atoms, 722 k-points, spin-polarised): 49 to 60 s each on 4 vCPUs (Intel Xeon)."]}}